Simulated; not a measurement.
{"formula": "V12RhAl3", "space_group": "Pmmm", "property": "magnetic ground state among collinear orders", "method": {"name": "r²SCAN", "program": "dft", "known_error": "On metals of V to Ni other than oxides and halides in our tests, it told rightly whether a magnet has a net moment or is an antiferromagnet in 82 of 96, made strong magnets' net moments 14% too large on average, and gave moments to 13 of 22 that have no magnetic order. Its competing phases and elements may have used any of our builds. Put on one zero, their energies agreed within 0.13 meV per atom in nine of ten, but about one magnetic run in fifty ended in another state."}, "notes": ["The moments are spins alone, and a site's is that within a sphere whose radius is about 0.4 of its atom's shortest bond.", "A label such as V1 counts that element's sites, in the structure's order.", "Plain r²SCAN's moments in the antiferromagnetic metals that we tested were about right where the measured ones are large, but 1 to 2 μB too high where those are about 2 μB or less. Plain r²SCAN also gives moments, small or large, to many metals that have no magnetic order."], "caution": "Some of these results are doubtful; see the notes after them.", "structure": {"cell": {"a": 4.765, "b": 4.746, "c": 9.586}, "sites": [["V", "2m", 0, 0.2513, 0], ["V", "2n", 0, 0.2433, 0.5], ["V", "2s", 0.5, 0, 0.1183], ["V", "2s", 0.5, 0, 0.3676], ["V", "4x", 0.2547, 0.5, 0.2477], ["Rh", "1f", 0.5, 0.5, 0], ["Al", "1h", 0.5, 0.5, 0.5], ["Al", "2q", 0, 0, 0.25]], "relaxed_in": "r²SCAN", "starting_structure": "a calculated one from the Alexandria database"}, "values": {"magnetic_order": "antiferromagnetic", "kind_of_order_is_decided_in_this_method": false, "net_moment_μB_per_formula_unit": 0.0, "site_moments_μB": {"V1": [0.4, -0.4], "V2": [0.45, -0.45]}, "list_of_orders": [{"order": "the ground state's order (spins opposed in all of the V2–V2 pairs at 2.31 Å)", "energy_meV_per_magnetic_atom": -1.1}, {"order": "no moments", "energy_meV_per_magnetic_atom": 0}]}, "ground_state": {"method": "r²SCAN", "program": "dft", "energy_above_hull_meV_per_atom": 70}, "notes_on_the_results": {"notes": ["By their coarse meshes of k-points, the list's energies can be several meV off.", "The magnetic order is undecided, since the lowest states are too close to rank with confidence. The values are for one of them. Spins are opposed in all of the V2–V2 pairs at 2.31 Å and in all of the V1–V1 pairs at 2.36 Å. The spins form alternating (011) layers, 2.2 Å apart. DFT often gives a metal weak moments that the real one lacks, so this one's may not be real.", "This is the lowest state found from 15 collinear starts. The list's distances and energies, per magnetic atom, are from rougher runs with fewer k-points, on the structure relaxed from parallel spins. With the full k-points, and relaxed only where that promised a gain, this state lies 1.7 meV per magnetic atom below the state without moments. Relaxing this order promised next to no gain, so its structure is the one to which the parallel start relaxed. The atoms that count as magnetic here are 1/3 of the V."]}}